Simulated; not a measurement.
{"formula": "KLi3Pa2S6", "space_group": "C2/m", "property": "band gap", "method": {"name": "HSE06, without phonons or spin–orbit coupling", "program": "dft", "known_error": "We have no test on such magnets, and in our tests on four magnetic dioxides of actinides HSE06 missed the measured gap by 0.3 eV on average."}, "notes": ["The least direct gap is taken within one spin.", "HSE06's band edges were sought on its k-mesh, at points where the ground state's bands lie at or near their edges, and where its own levels pointed to a narrower gap. So a place that symmetry doesn't fix is usually taken from those bands, and is only rough.", "Spin–orbit coupling, which is left out, splits a partly filled f shell, and may change this gap markedly.", "Coordinates of k are in the reciprocal axes of the conventional cell.", "The remaining notes are on the crystal's structure and ground state.", "Few compounds of Pa have been made, so a missing competing phase is likelier than usual.", "A partly filled 5f shell has several states in r²SCAN, and a calculation can end in one that is up to 0.1 eV per atom above the lowest, with another gap and another ranking of the magnetic orders.", "r²SCAN puts the filled 5f levels of protactinium too high and the empty ones too low, so the real gap may be much wider than r²SCAN's.", "r²SCAN can choose the wrong magnetic order, or give one to a crystal that really has none."], "caution": "The crystal's structure or ground state is in some doubt; see the notes after the results.", "values": {"band_gap_eV": 1.93, "gap_type": "indirect", "valence_top_at": "near k = (0, 0.4, 0.5)", "conduction_bottom_at": "zone-boundary point k = (1, 0, 0)", "least_direct_gap_eV": 2.05, "least_direct_gap_at": "zone-boundary point k = (1, 0, 0)", "band_gap_with_spin_orbit_eV": null}, "structure": {"cell": {"a": 16.084, "b": 4.09, "c": 9.019, "beta": 99.26}, "sites": [["K", "2a", 0, 0, 0], ["Li", "2c", 0, 0, 0.5], ["Li", "4i", 0.3489, 0, 0.2644], ["Pa", "4i", 0.3365, 0, 0.6684], ["S", "4i", 0.1622, 0, 0.5522], ["S", "4i", 0.1951, 0, 0.1537], ["S", "4i", 0.4996, 0, 0.7224]], "relaxed_in": "r²SCAN", "starting_structure": "a calculated one from the Alexandria database"}, "ground_state": {"method": "r²SCAN", "program": "dft", "energy_above_hull_meV_per_atom": 77, "band_gap_eV": 0.47, "band_gap_with_spin_orbit_eV": 0.35, "magnetic_order": "ferromagnetic", "kind_of_order_is_decided_in_this_method": false}, "notes_on_the_results": {"notes": ["Both edges belong to the majority spin.", "HSE06 with spin–orbit coupling isn't set up here for magnets. The change that the coupling makes in r²SCAN would leave a gap of 1.80 eV, but what it does to this partly filled shell there needn't hold in HSE06.", "The remaining notes are on the crystal's structure and ground state.", "The ground state's moments on protactinium are the spins alone, without the orbital moments that spin–orbit coupling brings. The real moments on protactinium, and their order, may be quite different, or they may vanish.", "The magnetic order is undecided, since the lowest states are too close to rank with confidence.", "A run with spin–orbit coupling can settle in several states, so it was started both afresh and from the saved density of a run without the coupling. The start from the density gives the values with the coupling, since it ended 52 meV per Pa atom below the fresh start, which had a gap of 0.18 eV. These starts can't rule out a still lower state. Each run that read the density was on the DFT code, and its time includes a repeat of the run that saved it."]}, "run_times": {"this_property": ["HSE06 single point with band energies, 2 runs (12 atoms, 30 k-points, bands at 5 k-points, spin-polarised): 2.6 to 8.7 min each on 16 vCPUs.", "PBEsol+U single point, 2 runs (12 atoms, 10 k-points, spin-polarised): 12 to 56 s each on 4 vCPUs.", "PBEsol+U search for the lowest filling of the orbitals (12 atoms, 10 k-points, spin-polarised, light settings): 90 s on 4 vCPUs (Intel Xeon).", "Together these used 3.2 vCPU-hours."]}}